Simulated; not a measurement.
{"material": "amorphous Zr₀.₇Mg₀.₃O₁.₇ on monolayer WS₂", "family": "amorphous insulators on monolayer channels", "design": {"channel": "WS2", "host": "Zr", "guest": "Mg", "share": 0.3, "nitrogen": 0}, "what": "one periodic stack of amorphous Zr₀.₇Mg₀.₃O₁.₇ and monolayer WS₂, with two interfaces", "formula": "Mg13W12Zr30H8O77S24", "method": "A stack is periodic, with one perfect trigonal prismatic sheet of 12 formula units between the two faces of a film of the insulator. The film was melted and quenched alone by the learned potential PET-MAD, with every mass set to 25 u, and four hydrogens on each face, which extra anions balance (two H₂O in an oxide). Restraints kept it within 21 Å, the anions apart, and each hydrogen on an anion near its face. That potential, with D3's dispersion, laid the sheet on the film and set the stack's height. Then r²SCAN+rVV10 relaxed its atoms for up to about eight steps at Γ, and r²SCAN at one other k-point lined up the sheet and the film's middle by the potentials at their atoms. The insulator's edges are medians over 6 cells of the glass alone, which PET-MAD quenched and r²SCAN relaxed. They are from PBE0 with 1/ε∞ of exact exchange, in one snapshot of PET-MAD's zero-point and 300 K vibrations. The sheet is cut from the 2H crystal, as r²SCAN+rVV10 relaxes that. Its edges are the free sheet's in HSE06, each moved as spin–orbit coupling moves r²SCAN's. The code is our DFT code, but for the crystal, the spin–orbit shifts and the glass's ε∞, which are VASP's.", "check_against_measurements": {"summary": "This method failed its check, against 20 barriers for holes by photoemission on MoS₂ and WS₂ of one or more layers. A change of insulator was 1.31 eV off (root mean square), where 0.5 was allowed and predicting no change gives 1.28. The values were 1.0 eV off, and the worst, one each of TiO₂ and ZnO, 2.5 eV. Three changes of channel on silica were 0.95 eV off, against 0.57. Six conduction edges by internal photoemission were from 0.4 eV too low to 1.4 eV too high. These figures are from before hydrogen was tethered to the anions in the melt. The channel's gap, which the barrier for electrons subtracts, is unchecked, as are the density, the permittivity and the bonds.", "properties": {}}, "caveats": ["The barriers rest on the dipoles of the film's faces, which the potential and the assumed amount of hydrogen set, and the standard errors leave that out. The potential feels no long-range field, and nothing keeps a film unpolarised. So a stack's barriers are for the film's middle, between faces whose own can differ by 2 eV. An insulator that is grown on a sheet may meet it quite differently, and its screening of the sheet's gap isn't included.", "A stack has a gap if r²SCAN gives it over 0.3 eV at its one k-point. The others are averaged in, and the mean is unsound if they are the majority.", "By our own rule, a cell is partly crystallised if its cations' strongest Bragg peak is over half a perfect crystal's. Glassy ones have 0.15 to 0.4 of it, and some lie between.", "The hybrid's gaps of these glasses can miss those of real films by about 2 eV either way. Silica's is 9.9 eV against a measured 8.9 (Afanas'ev and Stesmans, 2000).", "The quick quench leaves defects in some films, such as molecules of water, or silicon with under four anions."], "against_photoemission": "This very pair wasn't compared. In the check's ZrO₂ on monolayer WS₂, the barrier for holes is 0.57 eV below one group's measured value. This design may miss by another amount.", "this_stack": {"electron_barrier_ev": 2.754, "hole_barrier_ev": 0.873, "r2scan_gap_at_one_k_point_ev": 2.05}, "mean_of_all_stacks": {"electron_barrier_ev": 2.061, "hole_barrier_ev": 1.567, "percent_with_a_gap": 100.0}, "partly_crystallised": false, "strongest_bragg_peak_of_the_cations": 0.222, "closest_pair_across_without_hydrogen": {"atoms": "S–O", "angstrom": 2.92}, "hydrogens_on_no_anion": 0, "oxygens_with_two_or_more_hydrogens": 0, "quench_ps": 13.8, "structure_from_learned_potential": {"lattice_angstrom": [[10.97, 0.0, 0.0], [-5.485, 9.5, 0.0], [0.0, 0.0, 25.433]], "sites_fractional": [["W", 0.1583, 0.6724, 0.0608], ["S", 0.8254, 0.3405, 0.999], ["S", 0.8246, 0.3393, 0.1221], ["W", 0.3257, 0.0064, 0.0604], ["S", 0.9909, 0.6711, 0.9999], ["S", 0.9918, 0.6735, 0.1221], ["W", 0.1593, 0.1739, 0.0605], ["S", 0.8265, 0.8394, 0.9979], ["S", 0.8252, 0.8398, 0.1212], ["W", 0.325, 0.506, 0.0604], ["S", 0.9918, 0.1749, 0.9997], ["S", 0.9899, 0.1724, 0.1204], ["W", 0.4914, 0.8388, 0.0602], ["S", 0.1585, 0.507, 0.999], ["S", 0.1589, 0.5067, 0.1221], ["W", 0.4919, 0.3397, 0.0601], ["S", 0.159, 0.0073, 0.9998], ["S", 0.1583, 0.0065, 0.1216], ["W", 0.6583, 0.6725, 0.0598], ["S", 0.3247, 0.3394, 0.9987], ["S", 0.3254, 0.3397, 0.1218], ["W", 0.8242, 0.0048, 0.0597], ["S", 0.4912, 0.6724, 0.9987], ["S", 0.4923, 0.673, 0.1216], ["W", 0.6588, 0.1734, 0.0602], ["S", 0.3237, 0.8389, 0.9993], ["S", 0.3255, 0.8401, 0.1218], ["W", 0.824, 0.5054, 0.0609], ["S", 0.4916, 0.1722, 0.9984], ["S", 0.4917, 0.1732, 0.1215], ["W", 0.9915, 0.8392, 0.0603], ["S", 0.6588, 0.5058, 0.9986], ["S", 0.6575, 0.5065, 0.1218], ["W", 0.9917, 0.3416, 0.0606], ["S", 0.6578, 0.0059, 0.9989], ["S", 0.6589, 0.0061, 0.1212], ["Zr", 0.5015, 0.8286, 0.6275], ["O", 0.2748, 0.5027, 0.8374], ["O", 0.7585, 0.5606, 0.4226], ["O", 0.0439, 0.7753, 0.3497], ["O", 0.7063, 0.1146, 0.2791], ["O", 0.5559, 0.6851, 0.7884], ["O", 0.7991, 0.674, 0.8642], ["Zr", 0.8619, 0.5879, 0.3497], ["Zr", 0.7415, 0.7493, 0.4367], ["Zr", 0.2049, 0.5615, 0.6814], ["O", 0.45, 0.0972, 0.5081], ["O", 0.3879, 0.4198, 0.2902], ["Zr", 0.474, 0.0597, 0.4255], ["O", 0.5044, 0.4128, 0.6683], ["O", 0.1027, 0.1749, 0.2308], ["O", 0.9396, 0.9393, 0.4191], ["O", 0.5744, 0.6976, 0.4873], ["O", 0.8383, 0.1281, 0.6468], ["Zr", 0.8451, 0.0499, 0.5685], ["Zr", 0.6945, 0.5715, 0.8011], ["O", 0.9049, 0.9697, 0.7171], ["O", 0.739, 0.6358, 0.6154], ["Zr", 0.5208, 0.2469, 0.7545], ["O", 0.1105, 0.189, 0.7863], ["Zr", 0.5183, 0.5837, 0.7084], ["Mg", 0.6801, 0.6956, 0.5497], ["O", 0.9858, 0.5435, 0.4073], ["O", 0.2807, 0.6763, 0.7473], ["Mg", 0.6321, 0.4338, 0.6085], ["Zr", 0.9876, 0.2143, 0.6984], ["Zr", 0.6616, 0.2333, 0.5327], ["O", 0.8758, 0.2705, 0.3907], ["Zr", 0.3777, 0.6939, 0.8132], ["O", 0.7417, 0.6668, 0.7307], ["O", 0.4812, 0.1454, 0.8227], ["Zr", 0.1955, 0.2636, 0.296], ["Zr", 0.1143, 0.0109, 0.7383], ["Mg", 0.9614, 0.9195, 0.3429], ["O", 0.7442, 0.1064, 0.8809], ["O", 0.8377, 0.1368, 0.7663], ["O", 0.5586, 0.9289, 0.7883], ["O", 0.5727, 0.2635, 0.4116], ["O", 0.7958, 0.9611, 0.4955], ["O", 0.3428, 0.2701, 0.4533], ["O", 0.9527, 0.948, 0.5957], ["O", 0.1339, 0.3729, 0.6335], ["Mg", 0.2872, 0.3729, 0.7899], ["Zr", 0.2453, 0.7613, 0.5349], ["Mg", 0.5831, 0.9008, 0.499], ["Zr", 0.8496, 0.0813, 0.4255], ["O", 0.3719, 0.8234, 0.4588], ["Zr", 0.297, 0.3202, 0.6425], ["O", 0.7774, 0.7361, 0.3443], ["O", 0.408, 0.6119, 0.6464], ["O", 0.9638, 0.2381, 0.5345], ["O", 0.032, 0.074, 0.8933], ["Mg", 0.5427, 0.4121, 0.4439], ["O", 0.0606, 0.8845, 0.7998], ["O", 0.1942, 0.8885, 0.5736], ["O", 0.2999, 0.4434, 0.7182], ["Mg", 0.675, 0.1615, 0.6508], ["O", 0.8191, 0.3923, 0.496], ["O", 0.1489, 0.1022, 0.3425], ["Zr", 0.1445, 0.4049, 0.5439], ["Mg", 0.8843, 0.2547, 0.3136], ["Zr", 0.8324, 0.8182, 0.653], ["O", 0.7285, 0.4169, 0.7933], ["O", 0.5582, 0.3719, 0.5313], ["O", 0.4877, 0.4161, 0.7775], ["Zr", 0.6375, 0.9329, 0.3297], ["Mg", 0.4031, 0.6453, 0.4386], ["Zr", 0.0932, 0.4262, 0.4022], ["O", 0.9748, 0.355, 0.8316], ["O", 0.6313, 0.8056, 0.6915], ["O", 0.6705, 0.0996, 0.4579], ["O", 0.3843, 0.8325, 0.8703], ["O", 0.1457, 0.0606, 0.5044], ["Mg", 0.8487, 0.3443, 0.7666], ["O", 0.3274, 0.0924, 0.7217], ["O", 0.6889, 0.8418, 0.5978], ["Zr", 0.3449, 0.2001, 0.5311], ["O", 0.0786, 0.875, 0.6797], ["O", 0.012, 0.4081, 0.7166], ["O", 0.5452, 0.7384, 0.2882], ["O", 0.1245, 0.5692, 0.5616], ["O", 0.262, 0.9799, 0.4117], ["O", 0.2514, 0.6285, 0.3817], ["Mg", 0.768, 0.3347, 0.4252], ["O", 0.838, 0.9347, 0.8273], ["O", 0.4359, 0.7902, 0.5542], ["O", 0.2695, 0.7523, 0.6433], ["O", 0.6602, 0.0551, 0.5653], ["O", 0.2976, 0.3537, 0.563], ["O", 0.2167, 0.4906, 0.4707], ["Zr", 0.566, 0.5643, 0.3247], ["Zr", 0.1785, 0.7605, 0.4061], ["O", 0.8415, 0.7283, 0.5053], ["O", 0.498, 0.9747, 0.3568], ["Zr", 0.7219, 0.9034, 0.7625], ["O", 0.3306, 0.1571, 0.6125], ["O", 0.0969, 0.745, 0.4795], ["Zr", 0.2784, 0.955, 0.6467], ["O", 0.1166, 0.8366, 0.9034], ["O", 0.6995, 0.3069, 0.6048], ["Mg", 0.8983, 0.5897, 0.481], ["O", 0.6573, 0.8733, 0.4038], ["O", 0.5163, 0.559, 0.3995], ["O", 0.6749, 0.4729, 0.3131], ["O", 0.9149, 0.4586, 0.301], ["O", 0.064, 0.2247, 0.4278], ["O", 0.1392, 0.1661, 0.6816], ["O", 0.0969, 0.3568, 0.3256], ["O", 0.8509, 0.0483, 0.3397], ["Zr", 0.9722, 0.8602, 0.867], ["Zr", 0.9495, 0.1558, 0.8343], ["Zr", 0.1656, 0.1064, 0.4268], ["O", 0.6714, 0.2377, 0.7197], ["Zr", 0.5374, 0.0172, 0.8507], ["O", 0.485, 0.9955, 0.6533], ["Mg", 0.0255, 0.8792, 0.5356], ["H", 0.0141, 0.5078, 0.293], ["H", 0.0841, 0.177, 0.1939], ["H", 0.4506, 0.7003, 0.2752], ["H", 0.6386, 0.1421, 0.2699], ["H", 0.7507, 0.0945, 0.9184], ["H", 0.1992, 0.8289, 0.8971], ["H", 0.0735, 0.4296, 0.8344], ["H", 0.1045, 0.1234, 0.9191]]}, "structure_after_r2scan": {"lattice_angstrom": [[10.97, 0.0, 0.0], [-5.485, 9.5, 0.0], [0.0, 0.0, 25.433]], "sites_fractional": [["W", 0.0891, 0.6647, 0.0705], ["S", 0.7554, 0.3311, 0.0086], ["S", 0.7559, 0.3312, 0.1324], ["W", 0.256, 0.9975, 0.0706], ["S", 0.9223, 0.6638, 0.0087], ["S", 0.9223, 0.6646, 0.1323], ["W", 0.0892, 0.1645, 0.0704], ["S", 0.7556, 0.8302, 0.0081], ["S", 0.7558, 0.8313, 0.1319], ["W", 0.2555, 0.4977, 0.0705], ["S", 0.9222, 0.165, 0.0085], ["S", 0.9203, 0.1632, 0.1309], ["W", 0.4221, 0.8306, 0.0708], ["S", 0.0892, 0.4984, 0.0086], ["S", 0.0889, 0.4979, 0.1323], ["W", 0.4224, 0.3312, 0.0705], ["S", 0.0902, 0.9982, 0.0093], ["S", 0.0888, 0.9977, 0.1322], ["W", 0.5891, 0.6641, 0.0703], ["S", 0.2559, 0.3313, 0.0086], ["S", 0.2556, 0.3309, 0.1322], ["W", 0.7547, 0.9967, 0.0698], ["S", 0.4221, 0.6643, 0.0087], ["S", 0.4224, 0.6638, 0.1323], ["W", 0.5893, 0.1645, 0.0705], ["S", 0.2565, 0.831, 0.0092], ["S", 0.2556, 0.8309, 0.1326], ["W", 0.7556, 0.4977, 0.0706], ["S", 0.4223, 0.1642, 0.0088], ["S", 0.4228, 0.1647, 0.1323], ["W", 0.9224, 0.8309, 0.0703], ["S", 0.5891, 0.4975, 0.0086], ["S", 0.5889, 0.4977, 0.1323], ["W", 0.9223, 0.3319, 0.0703], ["S", 0.5874, 0.997, 0.0085], ["S", 0.5894, 0.9976, 0.1321], ["Zr", 0.5245, 0.8304, 0.6241], ["O", 0.2903, 0.5036, 0.8344], ["O", 0.7675, 0.5654, 0.4185], ["O", 0.0586, 0.7775, 0.346], ["O", 0.7321, 0.1284, 0.279], ["O", 0.5645, 0.6824, 0.7824], ["O", 0.8145, 0.677, 0.8635], ["Zr", 0.8734, 0.588, 0.3458], ["Zr", 0.7673, 0.7598, 0.4347], ["Zr", 0.2239, 0.5541, 0.6739], ["O", 0.4854, 0.1102, 0.5042], ["O", 0.4062, 0.4328, 0.2768], ["Zr", 0.4931, 0.052, 0.4227], ["O", 0.527, 0.395, 0.6724], ["O", 0.0496, 0.211, 0.2443], ["O", 0.9692, 0.9458, 0.4158], ["O", 0.5957, 0.6986, 0.4822], ["O", 0.8588, 0.1089, 0.6453], ["Zr", 0.8664, 0.0445, 0.5639], ["Zr", 0.7077, 0.5698, 0.8007], ["O", 0.9273, 0.9596, 0.7166], ["O", 0.7496, 0.6304, 0.6189], ["Zr", 0.5409, 0.254, 0.7477], ["O", 0.1248, 0.1899, 0.7826], ["Zr", 0.5391, 0.5802, 0.7045], ["Mg", 0.6906, 0.6754, 0.5471], ["O", 0.997, 0.5469, 0.403], ["O", 0.282, 0.6586, 0.7432], ["Mg", 0.6726, 0.4296, 0.6169], ["Zr", 0.0113, 0.2065, 0.6965], ["Zr", 0.6933, 0.2397, 0.5339], ["O", 0.9036, 0.2756, 0.3866], ["Zr", 0.3869, 0.693, 0.808], ["O", 0.7578, 0.6705, 0.7314], ["O", 0.5014, 0.1511, 0.8166], ["Zr", 0.2157, 0.2816, 0.2933], ["Zr", 0.1364, 0.0013, 0.7359], ["Mg", 0.9836, 0.9267, 0.3391], ["O", 0.7569, 0.1113, 0.8755], ["O", 0.8529, 0.13, 0.7615], ["O", 0.5742, 0.9254, 0.7825], ["O", 0.5903, 0.2523, 0.4009], ["O", 0.8187, 0.9616, 0.4901], ["O", 0.3769, 0.2818, 0.4489], ["O", 0.9757, 0.9447, 0.5919], ["O", 0.153, 0.3522, 0.6319], ["Mg", 0.3037, 0.3741, 0.7869], ["Zr", 0.2592, 0.7381, 0.531], ["Mg", 0.6036, 0.9019, 0.4972], ["Zr", 0.8761, 0.0876, 0.4213], ["O", 0.3998, 0.8312, 0.4567], ["Zr", 0.3206, 0.307, 0.6407], ["O", 0.7974, 0.7404, 0.3377], ["O", 0.4315, 0.6071, 0.6422], ["O", 0.9797, 0.2398, 0.5338], ["O", 0.0385, 0.0802, 0.8934], ["Mg", 0.5562, 0.4069, 0.4108], ["O", 0.0881, 0.8916, 0.803], ["O", 0.2157, 0.8698, 0.5705], ["O", 0.3216, 0.4375, 0.7136], ["Mg", 0.7083, 0.1606, 0.6505], ["O", 0.8372, 0.3926, 0.4906], ["O", 0.1774, 0.1198, 0.3389], ["Zr", 0.1647, 0.3987, 0.5472], ["Mg", 0.9251, 0.2614, 0.3073], ["Zr", 0.8479, 0.8213, 0.6493], ["O", 0.7516, 0.4243, 0.7883], ["O", 0.5892, 0.3681, 0.5451], ["O", 0.5042, 0.416, 0.7778], ["Zr", 0.6645, 0.9436, 0.3251], ["Mg", 0.4236, 0.6533, 0.4351], ["Zr", 0.1105, 0.4335, 0.4061], ["O", 0.9917, 0.3571, 0.8268], ["O", 0.6532, 0.8073, 0.6867], ["O", 0.6979, 0.1048, 0.4524], ["O", 0.3939, 0.8363, 0.8638], ["O", 0.1802, 0.0649, 0.5014], ["Mg", 0.8716, 0.3502, 0.761], ["O", 0.3499, 0.0898, 0.7178], ["O", 0.7092, 0.8358, 0.5914], ["Zr", 0.3853, 0.217, 0.5261], ["O", 0.1063, 0.8693, 0.6783], ["O", 0.0308, 0.3998, 0.7104], ["O", 0.581, 0.7635, 0.2762], ["O", 0.1602, 0.5642, 0.5777], ["O", 0.2816, 0.9817, 0.4093], ["O", 0.2661, 0.6335, 0.3834], ["Mg", 0.7788, 0.3156, 0.4218], ["O", 0.8493, 0.934, 0.826], ["O", 0.4545, 0.7859, 0.5515], ["O", 0.308, 0.7607, 0.6467], ["O", 0.6832, 0.0515, 0.561], ["O", 0.3232, 0.3549, 0.5614], ["O", 0.2297, 0.5162, 0.4779], ["Zr", 0.5819, 0.5805, 0.3144], ["Zr", 0.1905, 0.7626, 0.4023], ["O", 0.8624, 0.73, 0.5034], ["O", 0.5155, 0.9683, 0.3534], ["Zr", 0.7378, 0.8966, 0.7593], ["O", 0.3471, 0.1477, 0.607], ["O", 0.1135, 0.7361, 0.4777], ["Zr", 0.3036, 0.9515, 0.6426], ["O", 0.1212, 0.8519, 0.9135], ["O", 0.7554, 0.3153, 0.6053], ["Mg", 0.9084, 0.5879, 0.4747], ["O", 0.6852, 0.8791, 0.3984], ["O", 0.5154, 0.5597, 0.3867], ["O", 0.6734, 0.4685, 0.3176], ["O", 0.9263, 0.4609, 0.2942], ["O", 0.0912, 0.2343, 0.4311], ["O", 0.1617, 0.1558, 0.6803], ["O", 0.1366, 0.3774, 0.3317], ["O", 0.8803, 0.0555, 0.3376], ["Zr", 0.9834, 0.8659, 0.8661], ["Zr", 0.9631, 0.1568, 0.8299], ["Zr", 0.1913, 0.1141, 0.4248], ["O", 0.6938, 0.2409, 0.7165], ["Zr", 0.5518, 0.0183, 0.8433], ["O", 0.5145, 0.0036, 0.6472], ["Mg", 0.0561, 0.88, 0.5322], ["H", 0.0197, 0.5176, 0.2801], ["H", 0.0219, 0.2073, 0.2081], ["H", 0.4977, 0.7347, 0.2553], ["H", 0.6665, 0.1615, 0.274], ["H", 0.7798, 0.1612, 0.9086], ["H", 0.2007, 0.8441, 0.9013], ["H", 0.0917, 0.4306, 0.827], ["H", 0.1196, 0.1304, 0.9159]]}, "definitions": "The barrier for holes is the channel's valence edge less the insulator's, and that for electrons is the insulator's conduction edge less the channel's. By our own rule, the glass's valence edge passes over one filled level for every 20 anions, which in oxides usually puts it 0.2 to 0.7 eV under the highest, and with nitrogen can put it further. Its conduction edge passes over up to as many empty levels that are spread over fewer than ten atoms.", "run_times": ["r²SCAN and HSE06 on the channel in our DFT code, 2 runs (3 to 12 atoms): 22 to 28 s each on 16 vCPUs (AMD EPYC, Intel Xeon).", "melt, quench and vibrations of the glass with PET-MAD, 6 runs (108 atoms): 1,157 to 1,258 s each on 4 vCPUs (Intel Xeon).", "r²SCAN relaxation of the glass in our DFT code, 6 runs (108 atoms): 94 to 515 s each on 16 vCPUs (AMD EPYC, Intel Xeon).", "levels of the glass in our DFT code, once with HSE06 and twice with dielectric-dependent PBE0, 6 runs (108 atoms): 250 to 481 s each on 16 vCPUs (AMD EPYC).", "melt and quench of the film with PET-MAD, 16 runs (128 atoms): 1,158 to 2,817 s each on 4 vCPUs (AMD EPYC, Intel Xeon).", "relaxation of the sheet on the film with PET-MAD and D3, 16 runs (164 atoms): 491 to 962 s each on 4 vCPUs (AMD EPYC).", "r²SCAN+rVV10 relaxation of the stack in our DFT code, 16 runs (164 atoms): 63 to 122 s each on 16 vCPUs (AMD EPYC)."]}